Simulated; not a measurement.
{"formula": "SrLa2Rh", "space_group": "R3m", "property": "magnetic moments under pressure", "method": {"name": "r²SCAN, from cells of slightly less and more volume with the shape and atoms relaxed, at 0 K", "program": "dft", "known_error": "In our tests of r²SCAN on three strongly magnetic metals, the net moment's fall with pressure was within 12% of the measured one in two of them, but three times too small in YFe₂, and in 29 crystals whose d ln m/d ln V was 1 or more, another meta-GGA found no magnetic order in half, and typically differed by a factor of two in the rest."}, "notes": ["The remaining notes are on the crystal's structure and ground state.", "r²SCAN can give a metal moments that are too large, or that the real one lacks, and can choose the wrong order."], "caution": "Some of these results are doubtful; see the notes after them.", "values": {"log_moment_slope_with_log_volume": null, "hydrostatic_bulk_modulus_GPa": null}, "structure": {"cell": {"a": 4.208, "c": 30.643}, "sites": [["Sr", "3a", 0, 0, 0], ["La", "3a", 0, 0, 0.2184], ["La", "3a", 0, 0, 0.452], ["Rh", "3a", 0, 0, 0.8359]], "relaxed_in": "r²SCAN", "starting_structure": "a calculated one from the Alexandria database"}, "ground_state": {"method": "r²SCAN", "program": "dft", "energy_above_hull_meV_per_atom": 13, "magnetic_order": "antiferromagnetic"}, "notes_on_the_results": {"notes": ["The moments end in another state, even with no strain, so the numbers that follow may be far off, and don't count as results. With 2% less and more volume (steps of 0.02 in ln V), and the shape and atoms relaxed, in the same magnetic order, the pressure changes by +0.47 and −0.43 GPa, which is a bulk modulus of 22.4 GPa. Each 1% of volume changes a by 0.25% and c by 0.50%. The integral of the spin density's size, which is 0.30 μB per atom, changes by +0.59% when squeezed and by −0.87% when stretched, so d ln m/d ln V is −0.37.", "Its elastic constants didn't settle whether the structure is mechanically stable, and these results are for it with its symmetry kept."]}, "run_times": {"this_property": ["r²SCAN relaxation in a fixed cell, 5 runs (8 atoms, 361 k-points, spin-polarised): from 24 s (1 step) to 98 s (4 steps) on 16 vCPUs (AMD EPYC), summing to 4.1 min."]}}